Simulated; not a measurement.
{"formula": "CuMg(SeO4)2", "space_group": "P2_1/c", "property": "magnetic ground state among collinear orders", "method": {"name": "r²SCAN+U (U = 3 eV on Cu)", "program": "dft", "known_error": "It can choose the wrong order, or give one to a crystal that really has none, and on three antiferromagnets of divalent Cu in our tests, r²SCAN with a U made the strongest coupling 1.3 to 1.9 times the measured one. Its competing phases and elements may have used one too. Put on one zero, their energies agreed within 0.13 meV per atom in nine of ten, but about one magnetic run in fifty ended in another state."}, "notes": ["The moments are spins alone, and a site's is that within a sphere whose radius is about 0.4 of its atom's shortest bond.", "A label such as O2 counts that element's sites, in the structure's order.", "In our tests on ten oxides and oxychlorides of divalent Cu, the gap in r²SCAN with a U missed measured ones by 0.4 eV on average, and was from 1.0 too narrow to 0.4 too wide."], "caution": "Some of these results are doubtful; see the notes after them.", "structure": {"cell": {"a": 5.01, "b": 8.857, "c": 8.077, "beta": 122.76}, "sites": [["Cu", "2a", 0, 0, 0], ["Mg", "2d", 0.5, 0, 0.5], ["Se", "4e", 0.1886, 0.1833, 0.7274], ["O", "4e", 0.1497, 0.6346, 0.9667], ["O", "4e", 0.1798, 0.1276, 0.2447], ["O", "4e", 0.2486, 0.1216, 0.937], ["O", "4e", 0.4874, 0.1281, 0.714]], "relaxed_in": "r²SCAN+U (U = 3 eV on Cu)", "starting_structure": "a guess, made by putting other elements into another crystal's structure, and relaxing or resizing it with learned potentials"}, "values": {"magnetic_order": "antiferromagnetic", "kind_of_order_is_decided_in_this_method": true, "net_moment_μB_per_formula_unit": 0.0, "site_moments_μB": {"Cu": [0.74, -0.74], "O2": [0.04, -0.04], "O3": [0.04, -0.04]}, "list_of_orders": [{"order": "spins opposed in all of the Cu–Cu pairs at 5.01 Å, all at 5.99 Å and all at 6.82 Å", "energy_meV_per_magnetic_atom": -7.2}, {"order": "the ground state's order (spins opposed in none of the Cu–Cu pairs at 5.01 Å, all at 5.99 Å and none at 6.82 Å)", "energy_meV_per_magnetic_atom": -7.2}, {"order": "spins opposed in all of the Cu–Cu pairs at 5.01 Å, half at 5.99 Å and none at 6.82 Å", "energy_meV_per_magnetic_atom": -3.8}, {"order": "spins opposed in none of the Cu–Cu pairs at 5.01 Å, half at 5.99 Å and all at 6.82 Å", "energy_meV_per_magnetic_atom": -3.7}, {"order": "parallel spins", "energy_meV_per_magnetic_atom": 0}]}, "ground_state": {"method": "r²SCAN+U", "program": "dft", "energy_above_hull_meV_per_atom": 0}, "notes_on_the_results": {"notes": ["By their coarse meshes of k-points, the list's energies can be several meV off.", "Spins are parallel out to 5.01 Å, and opposed in all of the Cu–Cu pairs at 5.99 Å and in all at 6.25 Å. The spins form alternating (010) layers, 4.4 Å apart.", "This is the lowest state found from nine collinear starts. The list's distances and energies, per Cu, are from rougher runs with fewer k-points, on the structure relaxed from parallel spins. With the full k-points, and relaxed only where that promised a gain, this state lies 7.2 meV per Cu below parallel spins. Relaxing this order promised next to no gain, so its structure is the one to which the parallel start relaxed. The list leaves out further states, from −3.7 up.", "The electrons with a U may settle in several states, and this is the lowest that a search found in this cell."]}}